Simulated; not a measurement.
{"formula": "BiMnNbO5", "space_group": "P-1", "property": "altermagnetism and spin splitting", "method": {"name": "r²SCAN+U (U = 1.7 eV on Mn)", "program": "dft", "known_error": "Its classing of a given order agreed with a second analysis for all 137 antiferromagnets in our tests, so it is as sure as the calculated order and structure."}, "notes": ["The values leave out spin–orbit coupling.", "The remaining notes are on the crystal's structure and ground state.", "In our tests on oxides, the gap in r²SCAN with a U missed measured ones by 0.5 eV on average, and was about as often too wide as too narrow.", "With spin–orbit coupling a gap in r²SCAN+U is usually too narrow, so it needn't be nearer the real one than the gap without.", "r²SCAN+U can choose the wrong magnetic order, or give one to a crystal that really has none."], "caution": "The crystal's structure or ground state is in some doubt; see the notes after the results.", "structure": {"cell": {"a": 5.435, "b": 7.114, "c": 7.24, "alpha": 109.85, "beta": 107.92, "gamma": 95.36}, "sites": [["Bi", "2i", 0.0909, 0.2492, 0.0295], ["Mn", "2i", 0.3318, 0.8707, 0.7385], ["Nb", "2i", 0.3417, 0.3147, 0.6091], ["O", "2i", 0.0778, 0.2827, 0.3559], ["O", "2i", 0.2242, 0.1565, 0.7384], ["O", "2i", 0.2623, 0.0009, 0.0511], ["O", "2i", 0.3693, 0.7613, 0.4403], ["O", "2i", 0.4546, 0.5925, 0.7894]], "relaxed_in": "r²SCAN+U (U = 1.7 eV on Mn)", "starting_structure": "a calculated one from the Open Quantum Materials Database"}, "values": {"is_altermagnet": false, "largest_spin_moment_within_a_sphere_μB": 4.19}, "ground_state": {"method": "r²SCAN+U", "program": "dft", "energy_above_hull_meV_per_atom": 48, "magnetic_order": "antiferromagnetic"}, "notes_on_the_results": {"notes": ["In the calculated order, spins are parallel out to 3.38 Å, and opposed in half of the Mn–Mn pairs at 5.12 Å and in all at 5.40 Å. The real crystal's pattern can be another.", "It isn't an altermagnet, since a translation takes one spin's atoms to the other's, which makes the two spins' bands the same at every k-point. None of the orders that were searched is one.", "The remaining notes are on the crystal's structure and ground state.", "The ground state's band edges weren't searched for again with spin–orbit coupling, so its gap with that may be too wide."]}}